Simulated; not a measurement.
{"formula": "K2NHS2O6", "space_group": "C2/c", "property": "band gap", "method": {"name": "HSE06, without phonons or spin–orbit coupling, but for the values that name the coupling", "program": "dft"}, "notes": ["Coordinates of k are in the reciprocal axes of the conventional cell.", "The remaining notes are on the crystal's structure and ground state.", "A real form can lie above another if it is made at high pressure or temperature. DFT can also misrank two forms, as r²SCAN puts rutile above anatase, and hcp Co above bcc."], "structure": {"cell": {"a": 12.408, "b": 7.608, "c": 7.069, "beta": 89.83}, "sites": [["K", "8f", 0.1568, 0.1355, 0.3615], ["N", "4e", 0, 0.5797, 0.25], ["H", "4e", 0, 0.4467, 0.25], ["S", "8f", 0.0996, 0.3245, 0.8674], ["O", "8f", 0.0536, 0.2351, 0.032], ["O", "8f", 0.1481, 0.1983, 0.7369], ["O", "8f", 0.1694, 0.4714, 0.9136]], "relaxed_in": "r²SCAN", "starting_structure": "a measured one from the Crystallography Open Database"}, "values": {"band_gap_eV": 7.16, "gap_type": "indirect", "valence_top_at": "zone-boundary point k = (1, 0, 0)", "conduction_bottom_at": "Γ", "least_direct_gap_eV": 7.26, "least_direct_gap_at": "Γ", "band_gap_with_spin_orbit_eV": 7.16}, "ground_state": {"method": "r²SCAN", "program": "dft", "energy_above_hull_meV_per_atom": 55, "band_gap_eV": 6.04, "magnetic_order": "none"}, "notes_on_the_results": {"notes": ["Spin–orbit coupling doesn't change the gap in r²SCAN on this structure, and so is taken not to change HSE06's.", "The remaining notes are on the crystal's structure and ground state.", "Another structure of this formula, one from the Materials Project in space group Cc, lies 7 meV per atom below the crystal."], "on_the_method": {"known_error": "In our tests on 19 crystals other than halides to which it gave over 6 eV, HSE06 missed the measured gap, mostly an edge of absorption, by 0.65 eV on average, and was usually too narrow."}}, "run_times": {"this_property": ["HSE06 single point with band energies (24 atoms, 18 k-points, bands at 4 k-points): 21 s on 16 vCPUs (AMD EPYC).", "r²SCAN+SOC single point with band energies (24 atoms, 30 k-points, with a search for the band edges over many further k-points): 19 s on 16 vCPUs (AMD EPYC).", "Together these used 11 vCPU-minutes.", "Of these, the runs added for a study of the band edges with spin–orbit coupling (methods run: r²SCAN+SOC) used 5.1 vCPU-minutes.", "A calculation may also rest on runs that weren't added for it."]}}